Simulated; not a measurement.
{"formula": "CaLa2TiO6", "space_group": "P2_1/c", "property": "elastic stiffness", "method": {"name": "r²SCAN, from the stresses under strains of about 1% with the atoms relaxed, at 0 K", "program": "dft", "known_error": "In our tests of r²SCAN on semiconductors and insulators without moments, the bulk modulus was typically 6% from the measured one (167 crystals), and the shear modulus 4%, mostly too high (57)."}, "notes": ["The constants are the independent ones, in Voigt's notation, with x along a and y in the plane of a and b.", "The first three moduli are a polycrystal's, as Hill's means of Reuss's and Voigt's bounds, and they give the sound speeds and the Debye temperature. The hydrostatic bulk modulus is a single crystal's, in the limit of zero pressure. The minimum conductivity is Cahill's estimate of what vibrations alone would carry in the same solid fully disordered, at high temperature, and isn't the crystal's.", "An elastically stable crystal can still have unstable vibrations.", "The remaining notes are on the crystal's structure and ground state.", "In a wide-gap oxide of Ti, V, Nb, Ta, Mo or W, the gap in r²SCAN is typically 0 to 15% below the measured edge of absorption, by our tests."], "structure": {"cell": {"a": 5.677, "b": 5.876, "c": 9.906, "beta": 124.73}, "sites": [["Ca", "2a", 0, 0, 0], ["La", "4e", 0.2616, 0.0514, 0.7481], ["Ti", "2d", 0.5, 0, 0.5], ["O", "4e", 0.164, 0.0421, 0.2707], ["O", "4e", 0.2713, 0.6818, 0.0517], ["O", "4e", 0.3837, 0.2202, 0.0619]], "relaxed_in": "r²SCAN", "starting_structure": "a calculated one from the Alexandria database"}, "values": {"bulk_modulus_GPa": 150, "shear_modulus_GPa": 69.9, "young_modulus_GPa": 181, "poisson_ratio": 0.3, "elastically_stable": true, "elastic_constants_GPa": {"C11": 252, "C12": 126, "C13": 102, "C22": 227, "C23": 93.9, "C33": 236, "C44": 81.0, "C55": 70.3, "C66": 75.2, "C15": 0.4, "C25": 15.5, "C35": -20.5, "C46": 7.8}, "density_g_per_cm3": 5.65, "hydrostatic_bulk_modulus_GPa": 150, "bulk_modulus_bounds_GPa": [150, 151], "shear_modulus_bounds_GPa": [68.2, 71.6], "universal_anisotropy_index": 0.26, "bulk_over_shear_modulus": 2.15, "young_moduli_along_x_y_z_GPa": [170, 149, 175], "linear_compressibilities_along_x_y_z_per_TPa": [1.76, 2.36, 2.56], "longitudinal_sound_speed_km_per_s": 6.57, "transverse_sound_speed_km_per_s": 3.52, "mean_sound_speed_km_per_s": 3.93, "debye_temperature_K": 490, "minimum_lattice_thermal_conductivity_W_per_m_K": 1.3}, "ground_state": {"method": "r²SCAN", "program": "dft", "energy_above_hull_meV_per_atom": 6, "magnetic_order": "none"}, "run_times": {"this_property": ["r²SCAN relaxation in a fixed cell for the elastic constants, 9 runs (20 atoms, 72 k-points): from 15 s (2 steps) to 28 s (4 steps) on 16 vCPUs (AMD EPYC), summing to 3.1 min."]}}